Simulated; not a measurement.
{"formula": "PtCuSb", "space_group": "Cmce", "property": "orbital make-up of the electronic states", "method": {"name": "r²SCAN, with Löwdin's projections of the states", "program": "our DFT code", "known_error": "In our tests on 61 crystals, our DFT code and VASP agreed within 0.05 eV on a centre and 1 point on a share nine times in ten, but another choice of orbitals often changes a share by 10 to 60% of itself, and typically moves a centre by 0.1 eV, or by 0.3 for an early metal's d and 0.7 for a metal's p."}, "notes": ["Our DFT code projects the states on free atoms' orbitals, made orthogonal by Löwdin's method, and our own script averages over energy, so counts and shares are approximate.", "A shell's centre is the mean energy of the middle 80% of its filled states, over all its element's atoms, and its marks are the means around their 10% and 90% points. Its count includes its share of the bonds, so a formally empty shell has one too.", "Energies are from the Fermi level, and states are counted down to −12 eV, or −17 for Sb 5s and Sb 5p. A shell may have gaps between its marks, so its centre is a mean and needn't be a level. Weight in a distant band can pull a mark far out, and the centre too.", "Densities of states are of both spins, and are converged to about 5%, except beside narrow peaks and in dips. Those at the Fermi level are averaged over about 0.1 eV, so beside a steep edge they take in its tail.", "The rest of the states lies in shells that aren't named, such as most elements' outer s, or in no orbital, as between the atoms. Most metals' empty p shells aren't projected on, so their neighbours' counts and shares take in part of that weight.", "These states are calculated without spin–orbit coupling, which would split Pt 5d and Sb 5p."], "values": {"filled_shells": {"Pt 5d": {"electrons_per_atom": 9.1, "centre_eV": -3.74, "lower_mark_eV": -5.7, "upper_mark_eV": -1.6}, "Cu 3d": {"electrons_per_atom": 9.7, "centre_eV": -2.81, "lower_mark_eV": -4.4, "upper_mark_eV": -1.7}, "Sb 5s": {"electrons_per_atom": 1.7, "centre_eV": -9.66, "lower_mark_eV": -11.7, "upper_mark_eV": -2.5}, "Sb 5p": {"electrons_per_atom": 3.3, "centre_eV": -4.11, "lower_mark_eV": -7.0, "upper_mark_eV": -0.8}}, "states_at_the_fermi_level_per_eV_per_atom": 0.34, "mean_states_per_eV_per_atom_in_ranges_from_the_fermi_level": {"−1.5 to 0 eV": 0.54, "−0.3 to 0 eV": 0.34, "0 to 0.3 eV": 0.38, "0 to 1.5 eV": 0.35}, "shares_at_the_fermi_level_percent": {"Sb 5p": 40, "Pt 5d": 25, "Cu 3d": 12, "Sb 5s": 5, "the rest": 18}, "states_at_the_fermi_level_per_eV_per_atom_of_its_element": {"Pt 5d": 0.25, "Cu 3d": 0.13, "Sb 5s": 0.046, "Sb 5p": 0.41}}, "structure": {"cell": {"a": 5.395, "b": 12.031, "c": 6.507}, "sites": [["Pt", "8f", 0, 0.1179, 0.0641], ["Cu", "8e", 0.25, 0.4594, 0.25], ["Sb", "8f", 0, 0.1647, 0.4696]], "relaxed_in": "r²SCAN", "starting_structure": "a calculated one from the Alexandria database"}, "ground_state": {"method": "r²SCAN", "program": "our DFT code", "energy_above_hull_meV_per_atom": 102, "magnetic_order": "none"}, "notes_on_the_results": {"notes": ["Within 1.5 eV of the Fermi level the density of states, per eV and atom and averaged over about 0.1 eV, is highest (0.98) at the lower end of that range. Within 1.5 eV of the Fermi level it is lowest (0.30) at +1.15 eV."]}, "run_times": {"this_property": ["Our DFT code, r²SCAN single point with density of states (12 atoms, 294 k-points, 1,960-point k-mesh for the density of states): 97 s on 16 vCPUs (Intel Xeon)."]}}